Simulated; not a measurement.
{"formula": "Ni2FeSnO6", "space_group": "R3", "property": "electric field gradients and quadrupole couplings", "method": {"name": "r²SCAN+U (U = 2.4 eV on Ni and 2.5 eV on Fe)", "program": "our DFT code", "known_error": "In our tests on 74 crystals, none a known magnet or with a U, 83 quadrupole couplings lay typically 10% from the measured ones, but small ones can be far off, and in four salts with nearly degenerate d orbitals Fe's Mössbauer splittings were mostly 1.6 to 3 times too large."}, "notes": ["The gradients are for atoms at rest. Vzz is the tensor's principal value of largest size. A coupling is the size of eQVzz/h, for the isotope's tabulated quadrupole moment Q (Stone, IAEA, INDC(NDS)-0833, 2021). A site's number counts its element's sites in the structure's order.", "Spin–orbit coupling is left out, which can move the gradients at and beside Sn. In our tests it moved some heavy elements' by next to nothing, and Bi's in Bi₂Se₃ by over half.", "The gradients are those of the magnetic state, whose order, uneven filling of the orbitals or slight distortion can give a site a gradient or an asymmetry that the structure's symmetry forbids. Where it makes a site's atoms differ, the largest is given. An NQR line leaves out the hyperfine field of that order, which would split it.", "The remaining notes are on the crystal's structure and ground state.", "r²SCAN+U can choose the wrong magnetic order, or give one to a crystal that really has none."], "caution": "Some of these results are doubtful; see the notes after them.", "structure": {"cell": {"a": 5.102, "c": 13.771}, "sites": [["Ni", "3a", 0, 0, 0], ["Ni", "3a", 0, 0, 0.4993], ["Fe", "3a", 0, 0, 0.2044], ["Sn", "3a", 0, 0, 0.7025], ["O", "9b", 0.0062, 0.6979, 0.5968], ["O", "9b", 0.0112, 0.3042, 0.0975]], "relaxed_in": "r²SCAN+U (U = 2.4 eV on Ni and 2.5 eV on Fe)", "starting_structure": "a calculated one from the Alexandria database"}, "values": {"sites": {"Ni1": {"Vzz_1e21_V_per_m2": -0.43, "asymmetry": 0.0, "isotope": "61Ni", "quadrupole_coupling_size_MHz": 1.68, "highest_NQR_line_MHz": 0.84}, "Ni2": {"Vzz_1e21_V_per_m2": -0.07, "asymmetry": 0.0, "isotope": "61Ni", "quadrupole_coupling_size_MHz": 0.272, "highest_NQR_line_MHz": 0.136}, "Fe": {"Vzz_1e21_V_per_m2": 2.55, "asymmetry": 0.0}, "Sn": {"Vzz_1e21_V_per_m2": 4.65, "asymmetry": 0.0}, "O1": {"Vzz_1e21_V_per_m2": -5.44, "asymmetry": 0.72, "Vzz_axis": "at 65° to its shortest bond (to Fe)", "isotope": "17O", "quadrupole_coupling_size_MHz": 3.36, "highest_NQR_line_MHz": 0.932}, "O2": {"Vzz_1e21_V_per_m2": -7.02, "asymmetry": 0.3, "Vzz_axis": "at 75° to its shortest bond (to Ni)", "isotope": "17O", "quadrupole_coupling_size_MHz": 4.34, "highest_NQR_line_MHz": 1.28}}}, "ground_state": {"method": "r²SCAN+U", "program": "our DFT code", "energy_above_hull_meV_per_atom": 70, "magnetic_order": "ferrimagnetic"}, "notes_on_the_results": {"notes": ["By Löwdin's projections, O1's p orbital along the axis of Vzz holds 1.80 electrons, and the two across it 1.67 each on average; O2's p orbital along the axis of Vzz holds 1.82 electrons, and the two across it 1.65 each on average. These counts move charge from anions to cations, so they compare only between sites with like neighbours, and to about 0.03 electron. In our tests an imbalance of under 0.2 electron followed the gradient poorly.", "The gradient at Ni1 and Ni2 is less sure than the known error says. In our repeats of gradients over 0.3 × 10²¹ V/m² that passed our other checks, our DFT code's and VASP's sizes differed by over a quarter at 17 of 48 sites of Ni and 12 of 44 of Ir, against 4% of all others.", "At Ni1, Ni2, Fe and Sn, a coarser mesh of k-points may change the gradient by up to a quarter, or by 0.04 × 10²¹ V/m² where it is small.", "The remaining notes are on the crystal's structure and ground state.", "The electrons with a U may settle in several states, and this is the lowest that a search found in this cell.", "The crystal comes out as a metal with its U, which suits insulators: a U favours moments, and an order of charges or orbitals that would open a gap can be missed."]}, "run_times": {"this_property": ["Our DFT code, r²SCAN+U single point with electric field gradients, 2 runs (10 atoms, spin-polarised): 84 s (2,000 k-points) and 3.2 min (16×16×16 k-mesh) on 16 vCPUs (AMD EPYC).", "Our DFT code, r²SCAN+U single point (10 atoms, 10×10×10 k-mesh, spin-polarised): 50 s on 16 vCPUs (AMD EPYC).", "Together these used 87 vCPU-minutes."]}}